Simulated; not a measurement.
{"material": "amorphous Co₃₉B₂₃Fe₂₁Zr₁₇", "nominal_atomic_percent": {"B": 23.0, "Co": 39.0, "Fe": 21.0, "Zr": 17.0}, "how_its_cells_were_made": "The learned potential PET-OMat-S 1.0 cooled 4 melts of about 100 atoms (starting temperature 3100 to 3300 K) at 87 to 92 K/ps, with its pressure corrected to DFT's, to 45% of their starting temperature, and then to 300 K in a few ps. VASP, in r²SCAN at one k-point, with collinear spin from a ferromagnetic start, then relaxed each glass's atoms and volume at 0 K. So fast a quench leaves more disorder than a real glass has, and the composition may really crystallise or unmix.", "cell": "Number 3 of 4. One cell's values scatter about the glass's.", "atoms_in_the_cell": {"B": 23, "Co": 39, "Fe": 21, "Zr": 17}, "structure": {"method": "A learned potential's quench, relaxed in r²SCAN by VASP.", "cubic_cell_side_angstrom": 10.543, "positions_angstrom": {"B": [[6.89, 3.4, 7.92], [6.22, 3.15, 3.07], [3.43, 7.55, 3.94], [7.8, 8.49, 9.51], [0.25, 7.1, 8.17], [1.81, 6.61, 0.26], [10.25, 9.56, 0.82], [4.32, 5.99, 3.34], [1.28, 1.82, 5.43], [9.26, 8.93, 4.81], [5.6, 9.2, 6.92], [0.85, 9.13, 6.33], [2.25, 9.18, 7.45], [7.15, 6.92, 9.84], [1.27, 10.03, 0.15], [4.72, 1.47, 5.41], [9.9, 1.06, 2.96], [3.94, 6.32, 7.31], [1.45, 5.01, 8.0], [9.1, 2.31, 3.89], [3.68, 1.39, 10.19], [7.91, 3.5, 3.13], [3.67, 0.47, 2.61]], "Co": [[4.7, 3.95, 2.09], [9.95, 1.45, 8.44], [3.34, 5.22, 0.63], [1.78, 7.23, 7.0], [5.33, 9.99, 1.71], [4.97, 7.8, 2.61], [0.69, 2.44, 3.59], [0.39, 5.74, 9.6], [6.38, 8.34, 0.48], [3.2, 1.9, 8.38], [2.78, 10.2, 9.06], [3.12, 6.17, 5.31], [2.65, 4.81, 3.19], [1.37, 0.49, 7.02], [3.0, 2.27, 6.21], [4.0, 8.25, 7.79], [8.2, 9.91, 0.4], [7.76, 9.92, 8.08], [9.46, 4.29, 4.34], [2.79, 0.81, 4.44], [10.37, 5.53, 6.98], [8.53, 0.31, 4.51], [6.54, 5.17, 3.75], [2.69, 8.87, 5.42], [9.79, 7.95, 6.59], [2.76, 6.87, 2.13], [7.04, 3.61, 1.26], [7.46, 8.8, 5.82], [5.01, 1.64, 3.44], [5.13, 6.38, 9.25], [3.97, 0.03, 6.83], [2.84, 6.07, 9.01], [7.87, 1.71, 7.5], [2.79, 9.2, 3.0], [9.9, 2.19, 5.88], [10.41, 3.2, 10.11], [5.16, 1.69, 0.95], [1.73, 8.06, 9.43], [2.09, 3.8, 9.65]], "Fe": [[9.46, 3.03, 1.83], [7.14, 5.05, 9.02], [10.02, 1.0, 0.76], [8.82, 4.78, 0.11], [9.76, 9.49, 2.78], [6.51, 0.4, 6.23], [3.86, 7.97, 0.21], [0.53, 10.49, 4.61], [6.62, 7.64, 7.9], [3.2, 10.32, 0.78], [1.25, 0.23, 2.22], [5.27, 2.3, 7.23], [3.37, 4.3, 7.38], [1.41, 1.41, 9.83], [8.81, 6.72, 8.55], [9.08, 3.87, 8.04], [1.0, 2.94, 7.64], [9.46, 10.39, 6.52], [1.24, 8.35, 1.37], [8.59, 5.5, 2.57], [5.7, 4.89, 7.06]], "Zr": [[4.88, 3.55, 9.73], [5.4, 7.11, 5.42], [7.5, 8.19, 3.15], [5.99, 5.91, 1.19], [10.26, 9.44, 8.92], [1.32, 4.34, 5.32], [9.27, 7.36, 0.7], [2.64, 2.54, 1.7], [0.63, 5.02, 1.79], [0.64, 7.42, 4.23], [8.17, 6.06, 5.83], [4.36, 3.86, 4.72], [5.44, 10.26, 9.34], [5.06, 9.81, 4.36], [7.44, 1.07, 2.41], [7.78, 2.07, 9.97], [7.21, 2.85, 5.35]]}}, "density": {"method": "The volume that VASP's r²SCAN gave after the learned potential's quench.", "known_error": "Against 31 measured amorphous metals it was 3% high on average, and its root-mean-square error in a change was 9%.", "g_per_cm3": 7.47}}